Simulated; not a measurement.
{"film": "amorphous LaAlO₃", "guest": "Cu", "method": "Plane-wave PAW DFT in our DFT code, at Γ, in fixed periodic cells with one added atom of the guest. Many starts were proposed by a learned potential, and r²SCAN found every structure here, with a cutoff of 330 eV, coarse grids and a held total spin. Energies are single points at those structures, with a free spin and the program's search for lower electronic states, in r²SCAN, r²SCAN+rVV10 and PBEsol at 570 eV, and in HSE06 and DD-PBE0 at 510 eV. (The cutoffs are smooth, and the program's warnings quote their upper ends, 10% higher.) Another method may prefer another site, spin or path than r²SCAN's. DD-PBE0 is PBE0 with 1/ε∞ of exact exchange, here 0.29. A full shell with a wide gap was tested for a magnetic state only in r²SCAN. There is no spin–orbit coupling, and no thermal or zero-point term. A cell's highest filled and lowest empty Kohn–Sham levels are given where they lie at the guest, shifted for its images, which can put them outside the gap.", "cells": "The film is modelled by 6 periodic cells, with no surface, which were chosen from 8 for a low energy and a wide gap. First the learned potential PET-MAD-S 1.6 quenched them from the melt at a median rate of about 60 K/ps, with springs to keep hot anions from pairing. r²SCAN, in an earlier build of our DFT code, then aged each by keeping whichever of over 100 local disturbances lowered it, and r²SCAN+rVV10 relaxed it to zero stress. This record uses 2 of them.", "check_against_measurements": "We found no measured energy of solution or charge level to check these against. Ten ions' bonds in silica, two silicate glasses and As₂Se₃ were a mean of 3.7% from those in X-ray absorption, and mostly too long, which missed our mark of 3%. The measured ions have compensating charges nearby, which these lack, and six are in a glass of another composition.", "known_errors": "Cells scatter by a median 0.14 eV, and in 10 trials another seed's first search moved the stablest energy by a mean of 0.15 eV (each about 6% of a typical one), and at worst by 0.65 eV. In cells four times as large, 9 energies at charge +1 moved by a mean of 0.02 eV (about 1%), 16 at +2 by 0.10 eV (2%), and 10 at higher charges by 0.25 eV (5%), and at worst by 0.53 eV. About a tenth of charged sites have a potential that is centred away from the guest, and can be further off. VASP's r²SCAN, at the same structures, differed from 21 energies of solution by a mean of 0.04 eV (1.5%). A search twice as hard found a site over 0.1 eV lower for 16 of 81 charges, and ended that much higher for 3. Real films have rarer and deeper sites, and other defects, than a few small cells do, and their density may differ.", "film_alone": {"atoms_in_a_cell": {"Al": 21, "La": 21, "O": 63}, "density_g_per_cm3": 4.99, "r²SCAN_permittivity_at_Γ_as_a_median_of_three_cells": {"static": 16.14, "optical": 3.48}, "gap_at_Γ_eV": {"r²SCAN": 4.15, "r²SCAN+rVV10": 4.06, "PBEsol": 3.61, "HSE06": 5.2, "DD-PBE0": 6.3}}, "definitions": "An energy of solution is that of moving one atom from its own crystal (fcc Cu, relaxed in each semilocal method on a dense mesh), or from the vacuum, to the lowest site found in a cell. Any electrons go to or from the middle of that method's gap. A real contact sets another Fermi level, and each eV higher adds the charge × 1 eV, so a negative energy needn't mean that the metal dissolves. A charge is the whole cell's, and needn't be the guest's oxidation state. Its images are corrected by Kumagai and Oba's scheme. Charges from −1 to +2 were tried. A learned potential relaxed over 100 starts in a cell, in its voids and its bonds, and at each charge r²SCAN relaxed the lowest few and some others. In cell 1 r²SCAN also started from low sites found there for Fe, Li and Ga. In cell 2 r²SCAN also started from low sites found there for Mg, Ta and Ir. The guest replaces no atom, so a slow reaction with the film could end lower. A charge has values only if r²SCAN leaves no loose electron, hole or spin in the film in at least half of the cells, though the film's own bonds may take up or give a pair of electrons. A level under 0 or over the gap lies in a band. Two of the film's atoms count as bonded up to 0.33 Å over their covalent radii's sum, unless both are Si, Ge, B or P and they share two or more N, O or C neighbours. A bond is listed as broken or made only if their distance also changes by over 0.5 Å, and a metal's contacts with metals, Si or Ge aren't listed.", "stablest_charge_at_mid-gap": {"r²SCAN": "+1", "r²SCAN+rVV10": "+1", "PBEsol": "+1", "HSE06": "+1", "DD-PBE0": "+1"}, "its_mean_energy_of_solution_eV": {"from_its_crystal": {"r²SCAN": 0.87, "r²SCAN+rVV10": 0.73, "PBEsol": 0.91}, "from_the_free_atom": {"r²SCAN": -3.03, "r²SCAN+rVV10": -3.4, "PBEsol": -3.16, "HSE06": -2.45, "DD-PBE0": -2.54}}, "references'_moments_μB": {"the_free_atom": 1.0}, "mean_charge_levels_over_the_valence_edge_eV": {"r²SCAN": {"+2/+1": 1.54, "+1/−1": 3.29}, "r²SCAN+rVV10": {"+2/+1": 1.55, "+1/−1": 3.28}, "PBEsol": {"+2/+1": 1.07, "+1/−1": 2.89}, "HSE06": {"+2/+1": 2.25, "+1/−1": 4.04}, "DD-PBE0": {"+2/+1": 2.93, "+1/−1": 4.68}}, "methods_agree_on": {"the_stablest_charge": true, "the_sign_from_its_crystal": true, "the_sign_from_the_free_atom": true}, "by_charge": {"−1": {"mean_from_its_crystal_eV": {"r²SCAN": 3.3, "r²SCAN+rVV10": 3.23, "PBEsol": 3.08}, "mean_from_the_free_atom_eV": {"r²SCAN": -0.6, "r²SCAN+rVV10": -0.9, "PBEsol": -1.0, "HSE06": 0.42, "DD-PBE0": 0.52}, "r²SCAN_lowest_sites": {"cell 1": {"from_its_crystal_eV": 3.54, "charge_correction_in_that_eV": 0.11, "film's_bonds_changed": {"broken": {"La–O": 2}, "made": {"Al–O": 1, "La–O": 3}}, "neighbours_Å": "O 2.02, Al 2.58, La 2.80, Al 2.86", "guest's_Bader_charge_e": -0.52, "cell's_moment_μB": 0, "highest_filled_level": {"over_the_film's_valence_edge_eV": 1.94, "share_on_the_guest": 0.45}, "atoms_within_3.6_Å_of_the_guest_xyz": "O 0.88 1.57 -0.92; Al -0.10 -2.43 -0.87; La 2.23 -1.07 1.30; Al -2.49 -0.36 -1.35; Al -0.46 2.19 -1.89; O -1.82 1.08 -2.03; O -1.52 -1.73 -1.87; O -2.95 -0.61 0.32; O 1.32 -2.98 0.04; O 0.33 1.78 2.72; La 1.82 -0.02 -2.73; O -2.01 2.57 0.97; O 3.24 -0.89 -0.95; O 2.94 1.38 1.48; O 0.73 -2.50 -2.48"}, "cell 2": {"from_its_crystal_eV": 3.07, "charge_correction_in_that_eV": 0.09, "film's_bonds_changed": {"broken": {"Al–O": 1, "La–O": 2}, "made": {"La–O": 1}}, "neighbours_Å": "O 1.95, O 2.17, Al 2.27, Al 2.47, La 3.00, La 3.06, La 3.51", "guest's_Bader_charge_e": -0.67, "cell's_moment_μB": 0, "highest_filled_level": {"over_the_film's_valence_edge_eV": 1.97, "share_on_the_guest": 0.4}, "atoms_within_3.6_Å_of_the_guest_xyz": "O 1.82 0.54 -0.44; O -0.45 -2.13 -0.05; Al -2.03 0.88 -0.52; Al -1.76 -1.43 0.99; Al 2.58 0.66 1.13; La 1.93 -2.15 -0.80; O 2.27 -0.96 1.73; La 0.23 2.98 0.66; O 1.52 1.70 2.14; O -3.16 -0.19 0.40; O -2.11 0.91 -2.26; O -2.12 2.48 0.23; O 0.72 -1.58 -2.80; O -1.47 -1.41 2.74; La 0.38 0.08 3.49"}}}, "0": {"mean_from_its_crystal_eV": {"r²SCAN": 2.51, "r²SCAN+rVV10": 2.39, "PBEsol": 2.53}, "mean_from_the_free_atom_eV": {"r²SCAN": -1.39, "r²SCAN+rVV10": -1.75, "PBEsol": -1.54, "HSE06": -0.55, "DD-PBE0": -0.55}, "r²SCAN_lowest_sites": {"cell 1": {"from_its_crystal_eV": 2.61, "film's_bonds_changed": {"broken": {"Al–O": 1, "La–O": 8}, "made": {"La–O": 13}}, "neighbours_Å": "O 1.94, O 2.11", "guest's_Bader_charge_e": 0.16, "cell's_moment_μB": 1.0, "guest's_Hirshfeld_moment_μB": 0.31, "highest_filled_level": {"over_the_film's_valence_edge_eV": 2.94, "share_on_the_guest": 0.44}, "atoms_within_3.6_Å_of_the_guest_xyz": "O -0.89 -1.20 -1.24; O -0.05 0.07 2.11; Al 1.46 -0.82 2.13; O 1.84 -1.84 0.79; O -1.32 1.68 -2.37; O -1.28 2.64 1.33; Al -1.77 -2.63 -0.76; O -3.23 0.51 -0.16; La 0.88 2.65 1.74; La 0.62 -0.88 -3.13; O 2.63 0.48 1.98; La -2.29 -0.74 2.36; La 3.40 -0.15 -0.28"}, "cell 2": {"from_its_crystal_eV": 2.41, "film's_bonds_changed": {"broken": {"La–O": 1}, "made": {"La–O": 1}}, "neighbours_Å": "O 1.89, O 1.93, Al 3.12, La 3.36", "guest's_Bader_charge_e": 0.16, "cell's_moment_μB": 1.0, "guest's_Hirshfeld_moment_μB": 0.27, "highest_filled_level": {"over_the_film's_valence_edge_eV": 3.25, "share_on_the_guest": 0.35}, "atoms_within_3.6_Å_of_the_guest_xyz": "O -1.41 -0.27 -1.23; O 1.68 0.90 0.29; Al 2.39 -0.57 1.03; Al -0.57 -0.97 -2.60; O 1.45 -1.48 2.21; O -2.69 1.27 0.69; Al -1.90 1.08 2.22; O -0.43 1.98 2.40; La 2.14 1.31 -2.10; La -2.98 -1.43 0.35; O -0.06 -2.59 -2.08; La 0.54 -3.25 0.68; O 2.81 -1.85 -0.11; La -2.35 1.96 -1.51; La 0.56 3.28 0.80; O 0.96 -0.52 -3.37"}}}, "+1": {"mean_from_its_crystal_eV": {"r²SCAN": 0.87, "r²SCAN+rVV10": 0.73, "PBEsol": 0.91}, "mean_from_the_free_atom_eV": {"r²SCAN": -3.03, "r²SCAN+rVV10": -3.4, "PBEsol": -3.16, "HSE06": -2.45, "DD-PBE0": -2.54}, "r²SCAN_lowest_sites": {"cell 1": {"from_its_crystal_eV": 0.94, "charge_correction_in_that_eV": 0.02, "film's_bonds_changed": {"broken": {"Al–O": 1, "La–O": 8}, "made": {"La–O": 13}}, "neighbours_Å": "O 1.82, O 1.85", "guest's_Bader_charge_e": 0.59, "cell's_moment_μB": 0, "highest_filled_level": {"over_the_film's_valence_edge_eV": 0.66, "share_on_the_guest": 0.75}, "atoms_within_3.6_Å_of_the_guest_xyz": "O -0.47 -0.90 -1.51; O 0.35 0.42 1.77; Al 1.87 -0.48 1.90; O 2.26 -1.48 0.53; Al -1.37 -2.33 -1.01; O -2.82 0.83 -0.41; La -1.96 -0.50 2.24; O -2.19 -2.34 0.58; O -0.86 3.01 1.10; O -0.91 1.98 -2.56; O 3.02 0.83 1.71"}, "cell 2": {"from_its_crystal_eV": 0.8, "charge_correction_in_that_eV": 0.1, "film's_bonds_changed": {"broken": {"La–O": 1}, "made": {"La–O": 1}}, "neighbours_Å": "O 1.79, O 1.82", "guest's_Bader_charge_e": 0.52, "cell's_moment_μB": 0, "highest_filled_level": {"over_the_film's_valence_edge_eV": -0.01, "share_on_the_guest": 0.65}, "atoms_within_3.6_Å_of_the_guest_xyz": "O -1.40 -0.64 -0.92; O 1.62 0.70 0.46; Al 2.30 -0.80 1.18; Al -0.63 -1.26 -2.40; O 1.18 -1.63 2.27; O -2.80 1.02 0.83; O -0.53 1.75 2.50; La 2.15 1.05 -1.99; Al -2.00 0.86 2.36; La 0.47 3.08 0.93; La -2.44 1.69 -1.37; O 2.54 -2.08 0.00; O -0.33 1.69 -2.86; O 0.89 -0.78 -3.17; O -0.10 -2.89 -1.92"}}}, "+2": {"mean_from_its_crystal_eV": {"r²SCAN": 1.4, "r²SCAN+rVV10": 1.22, "PBEsol": 1.65}, "mean_from_the_free_atom_eV": {"r²SCAN": -2.49, "r²SCAN+rVV10": -2.92, "PBEsol": -2.42, "HSE06": -2.09, "DD-PBE0": -2.32}, "r²SCAN_lowest_sites": {"cell 1": {"from_its_crystal_eV": 1.43, "charge_correction_in_that_eV": 0.21, "film's_bonds_changed": {"broken": {"Al–O": 1, "La–O": 7}, "made": {"La–O": 12}}, "neighbours_Å": "O 1.94, O 1.96, O 1.97, O 2.01", "guest's_Bader_charge_e": 1.14, "cell's_moment_μB": 1.0, "guest's_Hirshfeld_moment_μB": 0.65, "highest_filled_level": {"over_the_film's_valence_edge_eV": -0.25, "share_on_the_guest": 0.29}, "lowest_empty_level": {"over_the_film's_valence_edge_eV": 1.57, "share_on_the_guest": 0.63}, "atoms_within_3.6_Å_of_the_guest_xyz": "O 0.88 -0.69 1.58; O 0.28 -1.40 -1.35; O 0.03 1.83 0.74; O -1.93 0.24 -0.52; O -0.11 1.36 -2.65; La -1.16 -1.65 2.41; Al -0.53 -2.96 -1.08; La -1.25 2.78 -0.98; Al 2.53 -1.24 1.72; La -1.63 -0.44 -2.87; Al -3.32 0.32 0.55; O -1.45 -3.07 0.43; La 2.17 2.50 1.32"}, "cell 2": {"from_its_crystal_eV": 1.38, "charge_correction_in_that_eV": 0.39, "film's_bonds_changed": {"broken": {"Al–O": 2, "La–O": 9}, "made": {"Al–O": 3, "La–O": 12}}, "neighbours_Å": "O 1.90, O 1.91, O 1.93, O 2.05", "guest's_Bader_charge_e": 1.1, "cell's_moment_μB": 1.0, "guest's_Hirshfeld_moment_μB": 0.61, "highest_filled_level": {"over_the_film's_valence_edge_eV": 0.17, "share_on_the_guest": 0.36}, "lowest_empty_level": {"over_the_film's_valence_edge_eV": 2.03, "share_on_the_guest": 0.59}, "atoms_within_3.6_Å_of_the_guest_xyz": "O -0.88 -1.34 1.01; O -0.76 1.42 1.02; O 0.90 1.15 -1.26; O 0.80 -1.54 -1.10; Al 1.75 -0.29 -1.86; Al 0.26 -2.32 1.91; La -1.38 -2.64 -1.15; O -3.15 -0.30 -0.72; La -2.12 0.04 2.61; La -2.25 2.68 -0.20"}}}}, "run_times": ["the guest's starting places, by geometry alone, 2 runs: 7 to 8 s each on 4 vCPUs (AMD EPYC).", "relaxations with a learned potential, and not DFT, 16 runs (106 atoms): 6 to 18 s each on one shared H100.", "relaxations at each charge, in r²SCAN at the searches' cutoff, in our DFT code, 2 runs (106 atoms): 81 to 96 s each on one H200.", "relaxations at each charge, in r²SCAN at the searches' cutoff, in our DFT code, 9 runs (106 atoms): 278 to 701 s each on 4 vCPUs (AMD EPYC, Intel Xeon).", "relaxations of the film with the guest taken out, in r²SCAN at the searches' cutoff, in our DFT code, 5 runs (105 atoms): 171 to 788 s each on 4 vCPUs (AMD EPYC, AMD EPYC 9755).", "single points in r²SCAN, with the search for lower states, in our DFT code, 5 runs (105 atoms): 60 to 183 s each on 8 vCPUs (AMD EPYC, AMD EPYC 9755).", "single points in r²SCAN, then r²SCAN+rVV10, then PBEsol, with the search for lower states, in our DFT code, 10 runs (105 to 106 atoms): 85 to 417 s each on 8 vCPUs (AMD EPYC, AMD EPYC 9755, Intel Xeon).", "single points in HSE06, then DD-PBE0, with the search for lower states, in our DFT code, 7 runs (105 to 106 atoms): 16 to 31 s each on one H200.", "single points in HSE06, then DD-PBE0, with the search for lower states, in our DFT code, 3 runs (106 atoms): 27 to 42 s each on one H100.", "the free atom in r²SCAN, in our DFT code (1 atoms): 21 s on 8 vCPUs (AMD EPYC).", "the free atom in r²SCAN+rVV10, in our DFT code (1 atoms): 31 s on 8 vCPUs (AMD EPYC).", "the free atom in PBEsol, in our DFT code (1 atoms): 10 s on 8 vCPUs (AMD EPYC).", "the free atom in HSE06, in our DFT code (1 atoms): 35 s on 8 vCPUs (AMD EPYC).", "the free atom in DD-PBE0, in our DFT code (1 atoms): 49 s on 8 vCPUs (AMD EPYC).", "the guest's own crystal, relaxed in r²SCAN, in our DFT code (1 atoms): 8 s on 8 vCPUs (AMD EPYC).", "the guest's own crystal, relaxed in r²SCAN+rVV10, in our DFT code (1 atoms): 10 s on 8 vCPUs (AMD EPYC).", "the guest's own crystal, relaxed in PBEsol, in our DFT code (1 atoms): 7 s on 8 vCPUs (AMD EPYC)."]}